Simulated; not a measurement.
{"formula": "Li3AuO3", "space_group": "P4_2/mnm", "property": "refractive index and optical absorption", "method": {"name": "r²SCAN by independent particles, moved to HSE06's gap, without excitons, local fields, phonons or spin–orbit coupling", "program": "dft", "known_error": "In our tests on 54 crystals with direct gaps over 1.2 eV, it missed the refractive index measured below the gap by 3% on average, while Abbe numbers were about a quarter too high, and absorption near the edge was often only half the measured."}, "notes": ["If p, d or f levels of Au form a band edge, spin–orbit coupling mixes them, which can brighten a weak or forbidden transition, though not one that parity forbids, and can shrink the spread between polarisations.", "If this gap lies between the filled and the empty d levels of Au, excitations within that shell can absorb light far below it.", "The onsets share the error of HSE06's gap. In our one test on a compound with trivalent Cu, Ag or Au, the mixed-valent AgO, HSE06's gap was a few tenths of an eV narrower than the measured one, though it often overstates other metals' gaps between d levels.", "The remaining notes are on the crystal's structure and ground state.", "In our tests on compounds of Rh, Ir, Pd, Pt or Au with oxygen or a halogen, the gap in r²SCAN was typically 30 to 50% narrower than HSE06's, which may itself be too wide."], "values": {"refractive_index_at_long_wavelengths": 2.05, "electronic_permittivity": 4.2, "refractive_index_at_589_nm": 2.13, "refractive_index_at_589_nm_by_polarisation": {"across c": 2.27, "along c": 1.8}, "birefringence_at_long_wavelengths": 0.405, "birefringence_at_589_nm": 0.467, "abbe_number": 18, "onset_of_direct_absorption_at_1_per_μm_eV": 3.82, "onset_above_band_gap_eV": 0.22, "onset_of_direct_absorption_at_10_per_μm_eV": 3.9, "direct_absorption_at_589_nm_per_μm": 0, "efficiency_of_an_ideal_solar_cell_0.5_μm_thick_by_direct_absorption_percent": 0.2}, "structure": {"cell": {"a": 9.11, "c": 3.56}, "sites": [["Li", "4f", 0.1674, 0.1674, 0], ["Li", "8i", 0.1411, 0.5917, 0], ["Au", "4f", 0.3819, 0.3819, 0], ["O", "4g", 0.3931, 0.6069, 0], ["O", "8i", 0.1636, 0.381, 0]], "relaxed_in": "r²SCAN", "starting_structure": "a measured one from the Crystallography Open Database"}, "ground_state": {"method": "r²SCAN", "program": "dft", "energy_above_hull_meV_per_atom": 0, "magnetic_order": "none"}, "notes_on_the_results": {"notes": ["Every transition is moved up by 1.25 eV, which makes the least direct gap 3.82 eV, as in HSE06. The band gap in HSE06 is 3.60 eV, and without phonons nothing is absorbed between the two.", "The transition across r²SCAN's least direct gap, at Γ, is forbidden or nearly so: its Kane energy 2|p|²/m is under 0.01 eV. The first transition at that point whose mean Kane energy is 1 eV or more lies 0.93 eV higher. But absorption is strong just above that gap, so the transition across the least direct gap doesn't describe the edge.", "Some polarisation reaches 1 per μm at 3.82 eV, and at 3.90 eV all of them do, a spread of 0.08 eV. By axis, it is first reached at 3.82 eV across c and 3.90 eV along c.", "Up to 11 eV, the mean ε₂, smoothed, has 5 peaks, of which the lowest in energy and the most prominent are 1.5 at 4.0 eV, 4.6 at 4.9 eV, 8.2 at 6.4 eV and 5.8 at 7.9 eV.", "In hindsight, the test on AgO probably shows no error of HSE06's."]}, "run_times": {"this_property": ["HSE06 single point with band energies (28 atoms, 32 k-points, bands at 2 k-points): 41 s on 16 vCPUs (AMD EPYC).", "r²SCAN single point with independent-particle optics, 2 runs (28 atoms, 72 k-points): 16 s (1 k-point for the optics, 41 empty bands) and 5.1 min (71 empty bands) on 4 vCPUs (AMD EPYC).", "Together these used 32 vCPU-minutes."]}}